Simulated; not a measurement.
{"step": "SiF2CH3* → SiFCH3* + F*", "face": "δ-Ni₂Si(100)", "about": "Part of a network of reactions for the thermal atomic layer deposition of Ni2Si on itself. The slab was cut from the crystal at rev-vdW-DF2's lattice (a = 5.016, b = 3.715, c = 7.040 Å), and is 6.9 Å thick, with its lowest 44% of atoms held and Ni outermost. In rev-vdW-DF2 it had the lowest surface energy, by only 1 to 3%, of 57 endings of 9 low-index faces that aren't polar, each in its smallest cell, at chemical potentials midway between those of the film's equilibria with its two neighbouring solids. In rev-vdW-DF2's tests of this slab with Cl, CO and an adatom, a finer k-mesh than the energies' moved an energy of adsorption by up to 0.007 eV (0.5%), a wider cell (where the site was the same) by 0.009 eV (0.7%), and more held layers by 0.07 eV (5.0%), where the percentages are of those energies' mean size. The film is taken to be this form of the crystal, though it may grow in another, or be amorphous.", "method": "Plane-wave PAW DFT in our DFT code. rev-vdW-DF2 made the structures and vibrations, from starts that learned potentials proposed, and r²SCAN+rVV10, optB88-vdW and RPBE are single points on those structures. optB88-vdW is close kin to rev-vdW-DF2, so their agreement shows little, and RPBE has no dispersion, so it binds large fragments too weakly. A star marks what is adsorbed. Each fragment is alone in its cell on a clean face, where a film that grows is crowded and rough. Energies are electronic, with no zero-point energy unless they say so. The slab is Ni48Si24, with its lowest 32 atoms held, in a cell of 1.05 nm² by 25 Å, with a dipole correction. Its k-mesh is 2×2 shifted for structures and 3×3 for energies, which are extrapolated from a Gaussian smearing of 0.2 eV. Each energy had a search for lower electronic states. rev-vdW-DF2's also tested for a magnet, and the other methods have spin only where it found one. Wavenumbers are with the slab held still, so by the reduced mass the stretch of a bond to one of its atoms is too low, by up to about half where that atom is much the lighter. Reactants and products are each at their lowest found, and apart, from runs that aren't among those timed here. Atoms count as bonded within 1.22 times the sum of their covalent radii plus 0.1 Å, and hollows of different stacking aren't told apart.", "search": "The learned potential PET-MAD began 18 scans and 40 guesses with the bonds half made, and refined the lowest, which it also tried at 24 other places. Another learned potential climbed from 32 copies of the lowest tops. DFT tried 4 of the lowest paths, and a lower one may exist. Moves between sites and conformers are taken to be faster than the step. One calculator jumped between all these structures, which is the likely cause of any warning on its trajectory's energy.", "known_errors": ["Against 15 barriers of small molecules on Ru, Rh, Ir and NiAl, derived from measurements (three are those of functionals that match molecular beams, one of them RPBE), the mean absolute error was 0.41 eV (46% of the mean size) in rev-vdW-DF2, 0.50 (55%) in r²SCAN+rVV10, 0.35 (39%) in optB88-vdW and 0.16 (18%) in RPBE. On average rev-vdW-DF2 put the 7 from the gas 0.56 eV (77%) too low, the 5 splittings on the surface 0.29 eV (31%) too low and the 3 recombinations 0.28 eV (22%) too high. In rev-vdW-DF2, 29 differences between them of over 0.2 eV (0.87 on average) were 58% off, and 86% had the right sign. So rev-vdW-DF2 missed our pass mark (0.2 eV and 25%, with differences under 50% off and 85% right in sign). RPBE met it. Trends between faces are barely tested. No measured case had a halogen, a precursor or a large ligand, or was on Mo or a silicide.", "A random 162 steps were searched again on PET-MAD alone, about three times as hard and from another seed. In rev-vdW-DF2 its top was over 0.1 eV lower (about 14% of a typical barrier) in 24, and that much higher in 11. Only 10 of the lower ones were converged saddles that lead to the products, and those were at most 0.5 eV lower.", "As a test of the program alone, VASP made r²SCAN+rVV10 single points on the same structures for 1099 steps of smaller fragments without spin. Its barriers differed from our DFT code's by a mean 0.004 eV (0.6% of their mean size), and by at most 0.03."], "outcome": "The top is a saddle that was converged on DFT's forces, with a negative curvature along its mode. DFT relaxations from its two sides gave the structures before and after it. Those could stop at 0.05 eV/Å, so either may be a shelf and no true minimum.", "top_above_the_reactants_eV": {"rev-vdW-DF2": 0.86, "r²SCAN+rVV10": 1.04, "optB88-vdW": 0.83, "RPBE": 0.92, "range": "0.21 eV, 23% of their mean size (0.21 eV without RPBE)"}, "reaction_energy_eV": {"rev-vdW-DF2": 0.58, "r²SCAN+rVV10": 0.57, "optB88-vdW": 0.65, "RPBE": 0.71, "range": "0.14 eV, 22% of their mean size (0.08 eV without RPBE)", "signs": "agree"}, "rates": {"about": "By transition-state theory, at kT/h over the highest in free energy of the top and the two sides, with no tunnelling, diffusion or count of equivalent paths. Where two fragments meet, a constant is per site, and is to be multiplied by both coverages. The adsorbate's atoms vibrate harmonically on a rigid slab, with imaginary modes and those under 50 cm⁻¹ raised to that, which understates the entropy of what is loosely bound.", "°C": [200, 300, 400], "forward": {"rev-vdW-DF2_zero_point_change_to_the_top_eV": -0.03, "rev-vdW-DF2_prefactor_over_the_top_at_300_°C_per_s": "7.1e+12", "log10_rate_constant_per_s": {"rev-vdW-DF2": [3.9, 5.5, 6.6], "r²SCAN+rVV10": [2.0, 3.9, 5.3], "optB88-vdW": [4.2, 5.8, 6.8], "RPBE": [3.2, 5.0, 6.2], "range": [2.2, 1.9, 1.5], "range_without_RPBE": [2.2, 1.9, 1.5]}}, "backward": {"rev-vdW-DF2_zero_point_change_to_the_top_eV": 0.0, "rev-vdW-DF2_prefactor_over_the_top_at_300_°C_per_s": "1.4e+13", "log10_rate_constant_per_s": {"rev-vdW-DF2": [10.0, 10.6, 11.0], "r²SCAN+rVV10": [8.1, 9.0, 9.6], "optB88-vdW": [11.1, 11.5, 11.8], "RPBE": [10.7, 11.2, 11.5], "range": [3.0, 2.5, 2.2], "range_without_RPBE": [3.0, 2.5, 2.2]}}}, "in_rev-vdW-DF2": {"apart": {"SiF2CH3*": "C to 1 Ni; Si to 2 Ni", "SiFCH3*": "C to 1 Ni; H to 1 Ni; Si to 3 Ni and 1 Si", "F*": "F to 1 Si"}, "along_the_path": {"before": {"eV_against_the_top_on_the_structures_mesh": -0.88, "parting_Si5–F6_Å": 1.62, "bonded": "Si to 2 Ni"}, "top": {"eV_against_the_top_on_the_structures_mesh": 0.0, "parting_Si5–F6_Å": 2.21, "bonded": "Si to 2 Ni; F to 1 Si"}, "after": {"eV_against_the_top_on_the_structures_mesh": -0.14, "parting_Si5–F6_Å": 3.27, "bonded": "Si to 2 Ni; F to 1 Si"}}, "at_the_top": {"bonds_to_the_slab_Å": {"Si5–Ni(s)": [2.21, 2.5], "F6–Si(s)": [1.77]}, "own_bonds_Å": {"C1–H2": 1.1, "C1–H3": 1.1, "C1–H4": 1.1, "C1–Si5": 1.86, "Si5–F6": 2.21, "Si5–F7": 1.61}, "bader_charge_e": -0.34, "bader_charges_e": {"C1": -0.73, "H2": 0.03, "H3": 0.04, "H4": 0.03, "Si5": 2.01, "F6": -0.87, "F7": -0.86}, "work_function_eV": {"clean": 4.95, "with_it": 4.89}, "d_band_centre_of_the_bonded_atoms_when_clean_eV": -1.48, "largest_move_of_a_slab_atom_Å": 0.24, "wavenumbers_cm-1": "168i 45 85 90 130 147 179 188 201 316 420 687 737 762 837 1221 1384 1390 2939 3018 3032", "structure_Å": "C1 0.00 0.00 2.69; H2 -0.78 -0.61 3.17; H3 0.68 0.38 3.47; H4 -0.48 0.84 2.18; Si5 0.95 -1.04 1.47; F6 2.49 0.54 1.33; F7 1.97 -1.94 2.34; Ni(s) 1.16 -0.87 -0.72; Ni(s) -0.45 -2.55 0.06; Si(s) 2.76 0.82 -0.40"}}, "run_times": ["a search for a fragment's poses with the learned potential PET-MAD (79 atoms): 567 s on 16 vCPUs (AMD EPYC).", "a search for a step's saddles with the learned potential PET-MAD (79 atoms): 1,047 s on 16 vCPUs (AMD EPYC).", "rev-vdW-DF2 search for a saddle and its ends in our DFT code, with the learned potential PET-MAD choosing the steps, 2 runs (79 atoms): 538 to 1,838 s each on 16 vCPUs (AMD EPYC).", "rev-vdW-DF2 relaxation of a slab in our DFT code (72 atoms): 23 s on 16 vCPUs (AMD EPYC).", "rev-vdW-DF2 single point on a slab in our DFT code, with a search for lower electronic states, 3 runs (72 to 79 atoms): 17 to 259 s each on 16 vCPUs (AMD EPYC).", "r²SCAN+rVV10 single point on a slab in our DFT code, with a search for lower electronic states, 2 runs (72 to 79 atoms): 100 to 214 s each on 16 vCPUs (AMD EPYC).", "optB88-vdW single point on a slab in our DFT code, with a search for lower electronic states, 2 runs (72 to 79 atoms): 37 to 59 s each on 16 vCPUs (AMD EPYC).", "RPBE single point on a slab in our DFT code, with a search for lower electronic states, 2 runs (72 to 79 atoms): 30 to 133 s each on 16 vCPUs (AMD EPYC, Intel Xeon).", "searches for saddles and their ends with a learned potential, and not DFT (79 atoms): 21 s on one shared H100.", "rev-vdW-DF2 force constants of an adsorbate by finite differences in our DFT code, 2 runs (79 atoms): 327 to 383 s each on 16 vCPUs (AMD EPYC, Intel Xeon)."]}